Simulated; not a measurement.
{"formula": "K2Sb2Se5", "space_group": "P-1", "property": "relaxed structure and formation energy", "method": {"name": "r²SCAN+rVV10", "program": "dft"}, "notes": ["A learned potential took the relaxation's first steps, and DFT finished it. No distortion of lower symmetry was looked for, except any that an order of spins or orbitals brings, so the crystal may be unstable against one.", "The values with spin–orbit coupling rest on a further run, with no atom moved. All the others leave it out.", "The hull is built from a list of measured and predicted phases of these elements, in the same method. Most of those were relaxed by a learned potential and then loosely by DFT, which in a few left the potential's cell as it was.", "A label such as Se1 counts that element's sites, in the structure's order.", "The formation energy is relative to bcc K, rhombohedral Sb and trigonal Se.", "Our list of phases has no other structure of this formula, so none was compared.", "Without spin–orbit coupling, a narrow gap in r²SCAN+rVV10 of a compound of Sb, Te, Hg or Tl can be too wide as well as too narrow."], "caution": "Some of these results are doubtful; see the notes after them.", "values": {"formation_energy_eV_per_atom": -0.641, "energy_above_hull_meV_per_atom": 82, "cohesive_energy_eV_per_atom": 2.97, "band_gap_eV": 0.65, "gap_is_direct": false, "least_direct_gap_eV": 1.05, "density_g_per_cm3": 4.16, "volume_Å3_per_atom": 31.8, "magnetic_order": "none", "formation_energy_with_spin_orbit_eV_per_atom": -0.638, "band_gap_with_spin_orbit_eV": 0.58, "least_direct_gap_with_spin_orbit_eV": 1.03, "dimensions_of_bonding": 3, "is_polar": false, "nearest_neighbours_Å": {"Se–Se": 2.43, "Sb–Se": 2.59, "K–Se": 3.33}, "neighbours": {"K": "6 Se at 3.33 to 3.57 Å [2 more Se at 4.21 to 4.25 Å]", "Sb": "5 Se at 2.59 to 3.26 Å", "Se1": "2 Sb at 2.74 Å (180° apart) and 4 K (2 at 3.46 and 2 at 3.57 Å)", "Se2": "1 Se at 2.43 Å, 1 Sb at 2.62 Å (Se–Se–Sb 103°) and 2 K at 3.34 and 3.38 Å", "Se3": "3 Sb (1 at 2.59, 1 at 2.93 and 1 at 3.26 Å) and 2 K at 3.33 and 3.43 Å"}, "shortest_distances_of_other_pairs_Å": {"K–K": 3.91, "Sb–Sb": 3.94}, "lowest_mixture_of_other_formulas": [{"formula": "KSbSe2", "space_group": "P-1", "share_of_atoms": 0.889, "formation_energy_eV_per_atom": -0.814, "structure_is_from": "the Materials Project"}, {"formula": "Se", "share_of_atoms": 0.111}], "energy_above_that_mixture_meV_per_atom": 82}, "structure": {"cell": {"a": 5.842, "b": 7.181, "c": 7.836, "alpha": 107.86, "beta": 112.94, "gamma": 88.96}, "sites": [["K", "2i", 0.432, 0.1878, 0.8556], ["Sb", "2i", 0.1465, 0.3165, 0.3373], ["Se", "1a", 0, 0, 0], ["Se", "2i", 0.084, 0.5923, 0.1742], ["Se", "2i", 0.2866, 0.7015, 0.6457]], "relaxed_in": "r²SCAN+rVV10", "before_relaxation": {"source": "a calculated one from the Alexandria database", "space_group": "P-1", "cell": {"a": 5.8, "b": 7.56, "c": 8.098, "alpha": 110.28, "beta": 109.41, "gamma": 90.44}, "sites": [["K", "2i", 0.4403, 0.1815, 0.8707], ["Sb", "2i", 0.1411, 0.3282, 0.3263], ["Se", "1a", 0, 0, 0], ["Se", "2i", 0.0766, 0.5912, 0.1714], ["Se", "2i", 0.2881, 0.7018, 0.6297]]}}, "notes_on_the_results": {"notes": ["With a gap as narrow as this crystal's, r²SCAN+rVV10 can put the wrong valley lowest, as it does in Ge.", "Through its 5 Se, Sb shares edges with 2 Sb, and corners with 3 Sb (Sb–Se–Sb 172 to 180°). That count leaves out K.", "Without a learned potential's first steps, DFT ends in a similar structure, which isn't clearly lower.", "No moments survive from a start with parallel spins.", "The band gap is indirect, from the zone-boundary point k = (0.5, 0, 0) to the zone-boundary point k = (0.5, −0.5, 0). The least direct gap lies at the zone-boundary point k = (0.5, 0, 0). Here k is in the reciprocal axes of the conventional cell."], "on_the_method": {"known_error": "On compounds with a large volume per atom in our tests, it missed measured formation enthalpies by 0.06 eV per atom and volumes by 1.7% on average. Its competing phases and elements may have used any of our builds. Put on one zero, their energies agreed within 0.13 meV per atom in nine of ten, but about one magnetic run in fifty ended in another state."}}, "run_times": {"relaxation_and_ground_state": ["The learned potential PET-MAD, first guess at the structure, which DFT may not use (9 atoms): 10 s on 4 vCPUs (Intel Xeon).", "r²SCAN+rVV10 single point, 2 runs (9 atoms): 10 s (48 k-points) and 29 s (36 k-points, spin-polarised) on 4 vCPUs (Intel Xeon).", "r²SCAN+rVV10 single point, 3 runs (9 atoms): from 7 s (36 k-points, spin-polarised) to 15 s (160 k-points) on 16 vCPUs (Intel Xeon), summing to 37 s.", "r²SCAN+rVV10 relaxation, 4 runs (9 atoms): from 6 s (36 k-points, 2 steps) to 22 s (80 k-points, 9 steps) on 16 vCPUs (Intel Xeon), summing to 59 s.", "r²SCAN+rVV10 single point with band energies, 3 runs (9 atoms, 96 k-points): from 10 s (bands at 15 k-points) to 20 s (bands at 251 k-points) on 16 vCPUs (Intel Xeon), summing to 41 s.", "r²SCAN+rVV10+SOC single point with band energies (9 atoms, 48 k-points, bands at 11 k-points): 17 s on 16 vCPUs (Intel Xeon).", "Together these used 44 vCPU-minutes."]}}